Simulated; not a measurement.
{"series": "A free film of Al2O3, 8 layers of cations thick, with 8 in each, at its crystal's own lattice, doped with 1 × (2 Mg for Al and 1 O vacancy) in the cell", "what_changes": "the phase and its face", "about": "These values are gathered from the members' own records, and the series may have further members that aren't given here. A pair of members is compared in the methods that have both. The methods disagree on it if two put it in opposite orders, each by more than any stated margin, and it's otherwise too close to tell if one is within that margin. Signs are counted likewise. A percentage is null where the mean size is within the margin. Agreement between methods doesn't show that they're right.", "quantities": [{"quantity": "the segregation energy from the middle to the top layer, in eV for each atom of the first-named dopant", "methods_and_checks": ["Single points, in VASP unless another code is named, on r²SCAN+rVV10 structures that the learned potential PET-MAD searched, at 0 K with static nuclei. One-shot HSE06 is HSE06's energy and levels on r²SCAN+rVV10's orbitals, without self-consistency. Each member is in the lowest form that was found to keep its phase and its dopants' depth, and their sites in those needn't be alike. r²SCAN+rVV10's segregation energies, against 4 estimated from annealed surfaces (Y in ZrO2 and Al2O3, Ca in MgO and Mg in Al2O3): 143% off on average (our mark is 50%), and 3 are too large in size; 4 of 4 have the right sign. This missed our marks. Their trends across dopants, and the solution energies, are unchecked. A search with twice the effort, from another seed, found a lower form, by over 0.05 eV a cell, in 3 of 35 of the dopants' depths that keep their phase. The largest gain was 1.05 eV a cell, or 70% of their mean solution energy."], "members": [{"member": "α (corundum, R-3c), (01-12)", "note": "Its record lists doubts. With the dopants in the second layer, the O vacancy has ended at or partly at the top face, so the values there include its own segregation.", "r²SCAN+rVV10": -1.309, "r²SCAN": -1.247, "PBEsol": -1.205, "LDA": -1.24}, {"member": "α (corundum, R-3c), (10-10)", "note": "Its record lists doubts. With the dopants in the second layer, the O vacancy has ended at or partly at the top face, so the values there include its own segregation. With the dopants in the middle, the bonds of a face's layer change by 0.36 Å, though the film passes our mark, so the values that count from it include that rearrangement.", "r²SCAN+rVV10": -0.697, "r²SCAN": -0.563, "PBEsol": -0.679, "LDA": -0.96}], "agreement": {"margin": 0.03, "all methods": {"on_each_member's_sign": {"agree": 2, "disagree": 0}, "on_each_pair's_order": {"agree": 1, "disagree": 0}}, "r²SCAN against r²SCAN+rVV10": {"on_each_member's_sign": {"agree": 2, "disagree": 0}, "on_each_pair's_order": {"agree": 1, "disagree": 0}, "mean_difference": 0.098, "mean_absolute_difference_as_percent_of_the_mean_size": 9.8, "mean_absolute_difference_in_changes_between_members_as_percent_of_their_mean_size": 11.8}, "PBEsol against r²SCAN+rVV10": {"on_each_member's_sign": {"agree": 2, "disagree": 0}, "on_each_pair's_order": {"agree": 1, "disagree": 0}, "mean_difference": 0.061, "mean_absolute_difference_as_percent_of_the_mean_size": 6.1, "mean_absolute_difference_in_changes_between_members_as_percent_of_their_mean_size": 14.1}, "LDA against r²SCAN+rVV10": {"on_each_member's_sign": {"agree": 2, "disagree": 0}, "on_each_pair's_order": {"agree": 1, "disagree": 0}, "mean_difference": -0.097, "mean_absolute_difference_as_percent_of_the_mean_size": 16.6, "mean_absolute_difference_in_changes_between_members_as_percent_of_their_mean_size": 54.2}}}, {"quantity": "the segregation energy from the middle to the second layer, in eV for each atom of the first-named dopant", "methods_and_checks": ["Single points, in VASP unless another code is named, on r²SCAN+rVV10 structures that the learned potential PET-MAD searched, at 0 K with static nuclei. One-shot HSE06 is HSE06's energy and levels on r²SCAN+rVV10's orbitals, without self-consistency. Each member is in the lowest form that was found to keep its phase and its dopants' depth, and their sites in those needn't be alike. r²SCAN+rVV10's segregation energies, against 4 estimated from annealed surfaces (Y in ZrO2 and Al2O3, Ca in MgO and Mg in Al2O3): 143% off on average (our mark is 50%), and 3 are too large in size; 4 of 4 have the right sign. This missed our marks. Their trends across dopants, and the solution energies, are unchecked. A search with twice the effort, from another seed, found a lower form, by over 0.05 eV a cell, in 3 of 35 of the dopants' depths that keep their phase. The largest gain was 1.05 eV a cell, or 70% of their mean solution energy."], "members": [{"member": "α (corundum, R-3c), (01-12)", "note": "Its record lists doubts. With the dopants in the second layer, the O vacancy has ended at or partly at the top face, so the values there include its own segregation.", "r²SCAN+rVV10": -0.987, "r²SCAN": -0.954, "PBEsol": -0.865, "LDA": -0.858}, {"member": "α (corundum, R-3c), (10-10)", "note": "Its record lists doubts. With the dopants in the second layer, the O vacancy has ended at or partly at the top face, so the values there include its own segregation. With the dopants in the middle, the bonds of a face's layer change by 0.36 Å, though the film passes our mark, so the values that count from it include that rearrangement.", "r²SCAN+rVV10": -0.423, "r²SCAN": -0.351, "PBEsol": -0.434, "LDA": -0.498}], "agreement": {"margin": 0.03, "all methods": {"on_each_member's_sign": {"agree": 2, "disagree": 0}, "on_each_pair's_order": {"agree": 1, "disagree": 0}}, "r²SCAN against r²SCAN+rVV10": {"on_each_member's_sign": {"agree": 2, "disagree": 0}, "on_each_pair's_order": {"agree": 1, "disagree": 0}, "mean_difference": 0.0525, "mean_absolute_difference_as_percent_of_the_mean_size": 7.4, "mean_absolute_difference_in_changes_between_members_as_percent_of_their_mean_size": 6.9}, "PBEsol against r²SCAN+rVV10": {"on_each_member's_sign": {"agree": 2, "disagree": 0}, "on_each_pair's_order": {"agree": 1, "disagree": 0}, "mean_difference": 0.0555, "mean_absolute_difference_as_percent_of_the_mean_size": 9.4, "mean_absolute_difference_in_changes_between_members_as_percent_of_their_mean_size": 23.6}, "LDA against r²SCAN+rVV10": {"on_each_member's_sign": {"agree": 2, "disagree": 0}, "on_each_pair's_order": {"agree": 1, "disagree": 0}, "mean_difference": 0.027, "mean_absolute_difference_as_percent_of_the_mean_size": 14.5, "mean_absolute_difference_in_changes_between_members_as_percent_of_their_mean_size": 36.2}}}, {"quantity": "the segregation energy from the second to the top layer, in eV for each atom of the first-named dopant", "methods_and_checks": ["Single points, in VASP unless another code is named, on r²SCAN+rVV10 structures that the learned potential PET-MAD searched, at 0 K with static nuclei. One-shot HSE06 is HSE06's energy and levels on r²SCAN+rVV10's orbitals, without self-consistency. Each member is in the lowest form that was found to keep its phase and its dopants' depth, and their sites in those needn't be alike. r²SCAN+rVV10's segregation energies, against 4 estimated from annealed surfaces (Y in ZrO2 and Al2O3, Ca in MgO and Mg in Al2O3): 143% off on average (our mark is 50%), and 3 are too large in size; 4 of 4 have the right sign. This missed our marks. Their trends across dopants, and the solution energies, are unchecked. A search with twice the effort, from another seed, found a lower form, by over 0.05 eV a cell, in 3 of 35 of the dopants' depths that keep their phase. The largest gain was 1.05 eV a cell, or 70% of their mean solution energy."], "members": [{"member": "α (corundum, R-3c), (01-12)", "note": "Its record lists doubts. With the dopants in the second layer, the O vacancy has ended at or partly at the top face, so the values there include its own segregation.", "r²SCAN+rVV10": -0.321, "r²SCAN": -0.293, "PBEsol": -0.34, "LDA": -0.382}, {"member": "α (corundum, R-3c), (10-10)", "note": "Its record lists doubts. With the dopants in the second layer, the O vacancy has ended at or partly at the top face, so the values there include its own segregation. With the dopants in the middle, the bonds of a face's layer change by 0.36 Å, though the film passes our mark, so the values that count from it include that rearrangement.", "r²SCAN+rVV10": -0.274, "r²SCAN": -0.212, "PBEsol": -0.245, "LDA": -0.462}], "agreement": {"margin": 0.03, "all methods": {"on_each_member's_sign": {"agree": 2, "disagree": 0}, "on_each_pair's_order": {"agree": 0, "disagree": 1}}, "r²SCAN against r²SCAN+rVV10": {"on_each_member's_sign": {"agree": 2, "disagree": 0}, "on_each_pair's_order": {"agree": 1, "disagree": 0}, "mean_difference": 0.045, "mean_absolute_difference_as_percent_of_the_mean_size": 15.1, "mean_absolute_difference_in_changes_between_members_as_percent_of_their_mean_size": 72.3}, "PBEsol against r²SCAN+rVV10": {"on_each_member's_sign": {"agree": 2, "disagree": 0}, "on_each_pair's_order": {"agree": 1, "disagree": 0}, "mean_difference": 0.005, "mean_absolute_difference_as_percent_of_the_mean_size": 8.1, "mean_absolute_difference_in_changes_between_members_as_percent_of_their_mean_size": 102.1}, "LDA against r²SCAN+rVV10": {"on_each_member's_sign": {"agree": 2, "disagree": 0}, "on_each_pair's_order": {"agree": 0, "disagree": 1}, "mean_difference": -0.124, "mean_absolute_difference_as_percent_of_the_mean_size": 41.8, "mean_absolute_difference_in_changes_between_members_as_percent_of_their_mean_size": 270.2}}}, {"quantity": "the solution energy in the middle, against the dopants' and the host's own compounds, in eV for each atom of the first-named dopant", "methods_and_checks": ["Single points, in VASP unless another code is named, on r²SCAN+rVV10 structures that the learned potential PET-MAD searched, at 0 K with static nuclei. One-shot HSE06 is HSE06's energy and levels on r²SCAN+rVV10's orbitals, without self-consistency. Each member is in the lowest form that was found to keep its phase and its dopants' depth, and their sites in those needn't be alike. r²SCAN+rVV10's segregation energies, against 4 estimated from annealed surfaces (Y in ZrO2 and Al2O3, Ca in MgO and Mg in Al2O3): 143% off on average (our mark is 50%), and 3 are too large in size; 4 of 4 have the right sign. This missed our marks. Their trends across dopants, and the solution energies, are unchecked. A search with twice the effort, from another seed, found a lower form, by over 0.05 eV a cell, in 3 of 35 of the dopants' depths that keep their phase. The largest gain was 1.05 eV a cell, or 70% of their mean solution energy."], "members": [{"member": "α (corundum, R-3c), (01-12)", "note": "Its record lists doubts. With the dopants in the second layer, the O vacancy has ended at or partly at the top face, so the values there include its own segregation.", "r²SCAN+rVV10": 1.666, "r²SCAN": 1.611, "PBEsol": 1.562, "LDA": 1.574}, {"member": "α (corundum, R-3c), (10-10)", "note": "Its record lists doubts. With the dopants in the second layer, the O vacancy has ended at or partly at the top face, so the values there include its own segregation. With the dopants in the middle, the bonds of a face's layer change by 0.36 Å, though the film passes our mark, so the values that count from it include that rearrangement.", "r²SCAN+rVV10": 0.709, "r²SCAN": 0.608, "PBEsol": 0.715, "LDA": 0.858}], "agreement": {"margin": 0.03, "all methods": {"on_each_member's_sign": {"agree": 2, "disagree": 0}, "on_each_pair's_order": {"agree": 1, "disagree": 0}}, "r²SCAN against r²SCAN+rVV10": {"on_each_member's_sign": {"agree": 2, "disagree": 0}, "on_each_pair's_order": {"agree": 1, "disagree": 0}, "mean_difference": -0.078, "mean_absolute_difference_as_percent_of_the_mean_size": 6.6, "mean_absolute_difference_in_changes_between_members_as_percent_of_their_mean_size": 4.8}, "PBEsol against r²SCAN+rVV10": {"on_each_member's_sign": {"agree": 2, "disagree": 0}, "on_each_pair's_order": {"agree": 1, "disagree": 0}, "mean_difference": -0.049, "mean_absolute_difference_as_percent_of_the_mean_size": 4.6, "mean_absolute_difference_in_changes_between_members_as_percent_of_their_mean_size": 11.5}, "LDA against r²SCAN+rVV10": {"on_each_member's_sign": {"agree": 2, "disagree": 0}, "on_each_pair's_order": {"agree": 1, "disagree": 0}, "mean_difference": 0.0285, "mean_absolute_difference_as_percent_of_the_mean_size": 10.1, "mean_absolute_difference_in_changes_between_members_as_percent_of_their_mean_size": 25.2}}}, {"quantity": "the solution energy in the top layer, against the dopants' and the host's own compounds, in eV for each atom of the first-named dopant", "methods_and_checks": ["Single points, in VASP unless another code is named, on r²SCAN+rVV10 structures that the learned potential PET-MAD searched, at 0 K with static nuclei. One-shot HSE06 is HSE06's energy and levels on r²SCAN+rVV10's orbitals, without self-consistency. Each member is in the lowest form that was found to keep its phase and its dopants' depth, and their sites in those needn't be alike. r²SCAN+rVV10's segregation energies, against 4 estimated from annealed surfaces (Y in ZrO2 and Al2O3, Ca in MgO and Mg in Al2O3): 143% off on average (our mark is 50%), and 3 are too large in size; 4 of 4 have the right sign. This missed our marks. Their trends across dopants, and the solution energies, are unchecked. A search with twice the effort, from another seed, found a lower form, by over 0.05 eV a cell, in 3 of 35 of the dopants' depths that keep their phase. The largest gain was 1.05 eV a cell, or 70% of their mean solution energy."], "members": [{"member": "α (corundum, R-3c), (01-12)", "note": "Its record lists doubts. With the dopants in the second layer, the O vacancy has ended at or partly at the top face, so the values there include its own segregation.", "r²SCAN+rVV10": 0.357, "r²SCAN": 0.364, "PBEsol": 0.357, "LDA": 0.334}, {"member": "α (corundum, R-3c), (10-10)", "note": "Its record lists doubts. With the dopants in the second layer, the O vacancy has ended at or partly at the top face, so the values there include its own segregation. With the dopants in the middle, the bonds of a face's layer change by 0.36 Å, though the film passes our mark, so the values that count from it include that rearrangement.", "r²SCAN+rVV10": 0.012, "r²SCAN": 0.044, "PBEsol": 0.036, "LDA": -0.102}], "agreement": {"margin": 0.03, "all methods": {"on_each_member's_sign": {"agree": 1, "disagree": 1}, "on_each_pair's_order": {"agree": 1, "disagree": 0}}, "r²SCAN against r²SCAN+rVV10": {"on_each_member's_sign": {"agree": 1, "disagree": 0, "too_close_to_tell": 1}, "on_each_pair's_order": {"agree": 1, "disagree": 0}, "mean_difference": 0.0195, "mean_absolute_difference_as_percent_of_the_mean_size": 10.6, "mean_absolute_difference_in_changes_between_members_as_percent_of_their_mean_size": 7.2}, "PBEsol against r²SCAN+rVV10": {"on_each_member's_sign": {"agree": 1, "disagree": 0, "too_close_to_tell": 1}, "on_each_pair's_order": {"agree": 1, "disagree": 0}, "mean_difference": 0.012, "mean_absolute_difference_as_percent_of_the_mean_size": 6.5, "mean_absolute_difference_in_changes_between_members_as_percent_of_their_mean_size": 7.0}, "LDA against r²SCAN+rVV10": {"on_each_member's_sign": {"agree": 1, "disagree": 0, "too_close_to_tell": 1}, "on_each_pair's_order": {"agree": 1, "disagree": 0}, "mean_difference": -0.0685, "mean_absolute_difference_as_percent_of_the_mean_size": 37.1, "mean_absolute_difference_in_changes_between_members_as_percent_of_their_mean_size": 26.4}}}, {"quantity": "the change in the top's vacuum level over the bottom's, with the dopants in the top layer, in eV", "methods_and_checks": ["Single points, in VASP unless another code is named, on r²SCAN+rVV10 structures that the learned potential PET-MAD searched, at 0 K with static nuclei. One-shot HSE06 is HSE06's energy and levels on r²SCAN+rVV10's orbitals, without self-consistency. Each member is in the lowest form that was found to keep its phase and its dopants' depth, and their sites in those needn't be alike. It hasn't been checked against measurements. A search with twice the effort, from another seed, found a lower form, by over 0.05 eV a cell, in 3 of 35 of the dopants' depths that keep their phase. The largest gain was 1.05 eV a cell, or 70% of their mean solution energy. A doped film often has several nearly tied forms, and which is lowest can change the vacuum's step by 1 eV, or as much as its whole size."], "members": [{"member": "α (corundum, R-3c), (01-12)", "note": "Its record lists doubts. With the dopants in the second layer, the O vacancy has ended at or partly at the top face, so the values there include its own segregation.", "r²SCAN+rVV10": -0.48, "r²SCAN": -0.48, "PBEsol": -0.46, "LDA": -0.46}, {"member": "α (corundum, R-3c), (10-10)", "note": "Its record lists doubts. With the dopants in the second layer, the O vacancy has ended at or partly at the top face, so the values there include its own segregation. With the dopants in the middle, the bonds of a face's layer change by 0.36 Å, though the film passes our mark, so the values that count from it include that rearrangement.", "r²SCAN+rVV10": -0.79, "r²SCAN": -0.79, "PBEsol": -0.77, "LDA": -0.76}], "agreement": {"margin": 0.05, "all methods": {"on_each_member's_sign": {"agree": 2, "disagree": 0}, "on_each_pair's_order": {"agree": 1, "disagree": 0}}, "r²SCAN against r²SCAN+rVV10": {"on_each_member's_sign": {"agree": 2, "disagree": 0}, "on_each_pair's_order": {"agree": 1, "disagree": 0}, "mean_difference": 0.0, "mean_absolute_difference_as_percent_of_the_mean_size": 0.0, "mean_absolute_difference_in_changes_between_members_as_percent_of_their_mean_size": 0.0}, "PBEsol against r²SCAN+rVV10": {"on_each_member's_sign": {"agree": 2, "disagree": 0}, "on_each_pair's_order": {"agree": 1, "disagree": 0}, "mean_difference": 0.02, "mean_absolute_difference_as_percent_of_the_mean_size": 3.1, "mean_absolute_difference_in_changes_between_members_as_percent_of_their_mean_size": 0.0}, "LDA against r²SCAN+rVV10": {"on_each_member's_sign": {"agree": 2, "disagree": 0}, "on_each_pair's_order": {"agree": 1, "disagree": 0}, "mean_difference": 0.025, "mean_absolute_difference_as_percent_of_the_mean_size": 3.9, "mean_absolute_difference_in_changes_between_members_as_percent_of_their_mean_size": 3.2}}}]}